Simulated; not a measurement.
{"formula": "Ba6NiIn2", "space_group": "P2_1/c", "property": "relaxed structure and formation energy", "method": {"name": "r²SCAN", "program": "dft", "known_error": "On magnetic metals in our tests, it missed measured formation enthalpies by 0.08 eV per atom and volumes by 2% on average. Its competing phases and elements may have used any of our builds. Put on one zero, their energies agreed within 0.13 meV per atom in nine of ten, but about one magnetic run in fifty ended in another state."}, "notes": ["A learned potential took the relaxation's first steps, and DFT finished it. No distortion of lower symmetry was looked for, except any that an order of spins or orbitals brings, so the crystal may be unstable against one.", "The hull is built from a list of measured and predicted phases of these elements, in the same method. Most of those were relaxed by a learned potential and then loosely by DFT, which in a few left the potential's cell as it was.", "In our tests the cohesive energies of 22 transition metals missed by 0.4 eV per atom on average, and a compound carries its elements' errors in proportion.", "The states at the Fermi level are averaged over about 0.1 eV.", "A label such as Ba1 counts that element's sites, in the structure's order.", "The formation energy is relative to bcc Ba, ferromagnetic fcc Ni and tetragonal In.", "Our list of phases has no other structure of this formula, so none was compared.", "r²SCAN can give a metal moments that are too large, or that the real one lacks, and can choose the wrong order."], "structure": {"cell": {"a": 8.036, "b": 8.936, "c": 14.085, "beta": 124.19}, "sites": [["Ba", "4e", 0.1188, 0.1928, 0.4445], ["Ba", "4e", 0.2616, 0.673, 0.4476], ["Ba", "4e", 0.3519, 0.0227, 0.2484], ["Ni", "2a", 0, 0, 0], ["In", "4e", 0.2138, 0.0981, 0.7478]], "relaxed_in": "r²SCAN", "before_relaxation": {"source": "a calculated one from the Alexandria database", "space_group": "P2_1/c", "cell": {"a": 8.125, "b": 8.928, "c": 14.184, "beta": 124.7}, "sites": [["Ba", "4e", 0.1195, 0.1953, 0.4441], ["Ba", "4e", 0.2598, 0.6768, 0.4463], ["Ba", "4e", 0.3567, 0.0206, 0.2502], ["Ni", "2a", 0, 0, 0], ["In", "4e", 0.2132, 0.0989, 0.747]]}}, "values": {"formation_energy_eV_per_atom": -0.233, "energy_above_hull_meV_per_atom": 81, "cohesive_energy_eV_per_atom": 2.64, "band_gap_eV": 0.0, "states_at_fermi_level_per_eV_per_atom": 0.61, "unenhanced_sommerfeld_coefficient_mJ_per_K2_per_mol_of_atoms": 1.44, "density_g_per_cm3": 4.41, "volume_Å3_per_atom": 46.48, "magnetic_order": "ferromagnetic", "kind_of_order_is_decided_in_this_method": true, "net_moment_μB_per_formula_unit": 2.02, "dimensions_of_bonding": 3, "is_polar": false, "nearest_neighbours_Å": {"Ba–Ni": 3.02, "Ba–In": 3.56}, "neighbours": {"Ba1": "1 Ni at 3.15 Å and 3 In (1 at 3.62, 1 at 3.76 and 1 at 3.99 Å)", "Ba2": "1 Ni at 3.02 Å and 3 In (1 at 3.57, 1 at 3.81 and 1 at 4.04 Å)", "Ba3": "1 Ni at 3.03 Å and 2 In at 3.56 and 3.62 Å", "Ni": "6 Ba (2 at 3.02, 2 at 3.03 and 2 at 3.15 Å) [octahedron]", "In": "8 Ba at 3.56 to 4.04 Å"}, "lowest_mixture_of_other_formulas": [{"formula": "Ba28In11", "space_group": "Imm2", "share_of_atoms": 0.788, "formation_energy_eV_per_atom": -0.395, "structure_is_by_analogy": true}, {"formula": "Ba2Ni3", "space_group": "P-3m1", "share_of_atoms": 0.185, "formation_energy_eV_per_atom": -0.018, "structure_is_from": "OQMD"}, {"formula": "Ba", "share_of_atoms": 0.027}], "energy_above_that_mixture_meV_per_atom": 81}, "run_times": {"relaxation_and_ground_state": ["The learned potential PET-OMat, first guess at the structure, which DFT may not use (18 atoms): 13 s on 4 vCPUs (AMD EPYC).", "r²SCAN single point (18 atoms, 12 k-points, spin-polarised): 62 s on 4 vCPUs (Intel Xeon).", "r²SCAN single point, 13 runs (light settings): from 8 s (18 atoms, 48 k-points) to 4.6 min (18 atoms, 48 k-points, spin-polarised) on 16 vCPUs, summing to 26 min.", "r²SCAN relaxation, 3 runs (spin-polarised): from 2.9 min (18 atoms, 120 k-points, 2 steps) to 26 min (36 atoms, 54 k-points, 6 steps) on 16 vCPUs (Intel Xeon), summing to 32 min.", "r²SCAN single point, 2 runs (spin-polarised, light settings): 4.4 min (36 atoms, 24 k-points) and 8.4 min (18 atoms, 48 k-points) on 16 vCPUs (AMD EPYC).", "r²SCAN single point with band energies (18 atoms, 120 k-points, bands at 113 k-points, spin-polarised): 3.4 min on 16 vCPUs (Intel Xeon).", "Together these used 20 vCPU-hours."]}}